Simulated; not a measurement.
{"formula": "AgAu3", "space_group": "I4/mmm", "property": "plasma frequency and Fermi velocity", "method": {"name": "r²SCAN", "program": "The DFT code and BoltzTraP2 26.3.1", "known_error": "In our tests on 28 metals, its plasma frequencies missed the measured ones by 13% in the median and were mostly too high, most of all in the magnets Fe and FeSn, at 1.7 and 2.6 times the measured."}, "notes": ["BoltzTraP2 interpolated the bands from 1724 irreducible k-points. The sums over the Fermi surface are at 300 K, without spin–orbit coupling. The plasma frequency is Drude's, unscreened. All electrons are taken to have one mean free path λ, which isn't calculated. Correlations that make electrons heavier are left out."], "structure": {"cell": {"a": 4.102, "c": 8.299}, "sites": [["Ag", "2a", 0, 0, 0], ["Au", "2b", 0, 0, 0.5], ["Au", "4d", 0, 0.5, 0.25]], "relaxed_in": "r²SCAN", "starting_structure": "a calculated one from the Alexandria database"}, "values": {"plasma_frequency_eV": 8.33, "rms_fermi_velocity_1e5_m_per_s": 13.3, "resistivity_times_mean_free_path_1e-16_ohm_m2": 9.59, "lowest_plasma_frequency_eV": 8.2, "highest_plasma_frequency_eV": 8.59, "resistivity_times_mean_free_path_along_best_axis_1e-16_ohm_m2": 9.0, "resistivity_times_mean_free_path_along_worst_axis_1e-16_ohm_m2": 9.92}, "ground_state": {"method": "r²SCAN", "program": "dft", "energy_above_hull_meV_per_atom": 0, "magnetic_order": "none"}, "notes_on_the_results": {"notes": ["The plasma frequency is 8.20 eV in the ab plane and 8.59 along c, with a root mean square of 8.33.", "The resistivity times λ is 9.92 × 10⁻¹⁶ Ω m² in the ab plane and 9.00 along c, with a harmonic mean of 9.59."]}, "run_times": {"this_property": ["r²SCAN single point with band energies, 6 runs (4 atoms, 600 k-points): from 8 s (bands at 105 k-points) to 16 s (bands at 320 k-points) on 4 vCPUs (AMD EPYC), summing to 72 s.", "r²SCAN single point with band energies (4 atoms, 600 k-points, bands at 1,724 k-points): 10 s on 16 vCPUs (AMD EPYC).", "BoltzTraP2, band interpolation and Boltzmann transport, 4 runs (4 atoms, 3 bands): from 6 s (278 irreducible k-points) to 22 s (1,724 irreducible k-points) on 4 vCPUs (Intel Xeon), summing to 45 s.", "Together these used 10 vCPU-minutes."]}}